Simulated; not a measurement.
{"formula": "HgIn2Te4", "space_group": "I-4", "property": "relaxed structure and ground state", "method": {"name": "vdW-DF-cx", "program": "VASP 6.6.1", "in_general": "The crystal is relaxed with density functional theory in VASP, a plane-wave PAW code, using vdW-DF-cx, a nonlocal van der Waals functional, with spin. DFT starts from a learned potential's guess (PET-MAD or PET-OMat) where that lies near the starting structure, and from the starting structure too where the guess goes far. A few collinear magnetic orders are tried wherever a moment survives, and the relaxation keeps the starting symmetry unless such an order lowers it. All this is at 0 K, for perfectly ordered crystals, without zero-point energy, spin–orbit coupling or a Hubbard U. VASP gives the energies, forces and stresses, and our own optimiser moves the atoms and the cell, with the stress corrected for the finite cutoff.", "caveats": ["Spin–orbit coupling, which is left out, may narrow or close this gap. In our tests on 257 tellurides, pooled over methods from PBE and r²SCAN to hybrids and G₀W₀, it took 0.2 eV off the gap in the median, and up to 0.6.", "Two orderings of Hg and In have been reported. This is the one in I-4, and the one in I-42m is calculated apart."]}, "values": {"volume_Å3_per_atom": 34.63, "density_g_per_cm3": 6.44, "formation_energy_eV_per_atom": -0.222, "band_gap_eV": 0.45, "least_direct_gap_eV": 0.45, "magnetic_order": "none"}, "structure": {"cell": {"a": 6.26, "c": 12.372}, "sites": [["Hg", "2a", 0, 0, 0], ["In", "2b", 0, 0, 0.5], ["In", "2c", 0, 0.5, 0.25], ["Te", "8g", 0.2172, 0.2791, 0.6408]], "relaxed_in": "vdW-DF-cx", "starting_structure": "a measured one from the Crystallography Open Database", "before_relaxation": {"space_group": "I-4", "cell": {"a": 6.186, "c": 12.37}, "sites": [["Hg", "2a", 0, 0, 0], ["In", "2b", 0, 0, 0.5], ["In", "2c", 0, 0.5, 0.25], ["Te", "8g", 0.23, 0.27, 0.635]]}}, "measured": ["Measured at an unlisted temperature: a = 6.186 Å and c = 12.370 Å (Hahn et al., Zeitschrift für anorganische und allgemeine Chemie 279, 241, 1955; COD 1537380). The relaxed volume is 2.4% larger. In the measured cell, the relaxed fractional coordinates put every atom within 0.13 Å of its measured place."], "notes_on_the_results": {"notes": ["Relaxed HgIn₂Te₄: space group I-4, 7 atoms in the primitive cell, 34.63 Å³ per atom, 6.44 g/cm³", "Neighbours: Hg has 4 Te at 2.84 Å [HgTe₄ tetrahedron, angles 104 to 112°]. In1 has 4 Te at 2.82 Å [InTe₄ tetrahedron, angles 104 to 112°]. In2 has 4 Te at 2.83 Å [InTe₄ tetrahedron, angles 103 to 123°]. Te has 2 In at 2.82 and 2.83 Å and 1 Hg at 2.84 Å.", "Formation energy: −0.222 eV per atom, from β-Hg (space group I4/mmm; vdW-DF-cx puts this form 13 meV per atom lower than α-Hg), tetragonal In (space group I4/mmm) and trigonal Te (space group P3_121).", "Magnetism: no moments survive from a start with parallel spins.", "Band gap (vdW-DF-cx): 0.45 eV, direct, at Γ. Spin–orbit coupling, which is left out, may narrow or close this gap. In our tests on 257 tellurides, pooled over methods from PBE and r²SCAN to hybrids and G₀W₀, it took 0.2 eV off the gap in the median, and up to 0.6."]}, "run_times": {"this_calculation": ["VASP, vdW-DF-cx single point, 3 runs (7 atoms): from 33 s (75 k-points) to 44 s (128 k-points) on 16 vCPUs (AMD EPYC), summing to 1.9 min.", "The learned potential PET-OMat, finite-difference Hessian to precondition DFT's relaxation (7 atoms): 8 s on 4 vCPUs (Intel Xeon).", "VASP, vdW-DF-cx relaxation (7 atoms, 36 k-points, 4 steps): 2.5 min on 16 vCPUs (Intel Xeon).", "VASP, vdW-DF-cx single point with band energies (7 atoms, 75 k-points, bands at 83 k-points): 1.7 min on 16 vCPUs (Intel Xeon).", "Together these used 98 vCPU-minutes."]}}